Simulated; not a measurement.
{"title": "On bare β-Ga₂O₃(010), BBr₃ hands one Br to one Ga atom, while the rest of it bonds to an O atom", "sort": "barrier of a ligand's transfer to an oxide", "process": "A model of a step in thermal atomic layer etching. Materials and reagents are varied systematically, so this pair needn't be a known or workable etch.", "equation": "O* + BBr₃ → O–BBr₂* + Br*", "notation": "A star marks what is bound to the surface. Each gas is the one written molecule, though some would condense or form dimers, as those of Al and Ga do strongly.", "surface": "bare β-Ga₂O₃(010). The reacting atom is one of the top Ga atoms, chosen for its low coordination. It starts with 3 O as neighbours. Only paths that hand the ligand to that atom were searched.", "series": [{"series": "On oxides, BBr₃ hands one Br to a metal atom, while the rest of it bonds to an O atom", "what_changes": "the surface", "here": "bare β-Ga₂O₃(010)"}], "method": {"slab": "The slab was cut from the bulk crystal, with 6 planes, of which the lowest 2 are held. Its back is bare and relaxed. For this record DFT relaxed all but the 40 held atoms of the slab's 120 (Ga₄₈O₇₂), in a periodic cell of 11.59 by 12.21 Å at 104° (1.37 nm²) that is 25 Å high.", "dft": "Plane-wave PAW DFT, with a cutoff of 540 eV (around which the plane waves fade out), the Γ point alone, Gaussian smearing of 0.02 eV and a dipole correction. Each gas is one molecule in a box, at the same cutoff. Structures were converged on r²SCAN+rVV10's own forces, to 0.03 eV/Å unless a doubt says otherwise, by our optimiser, in which a learned potential only chooses the next point. Each energy is then a single point with a search for lower electronic states, magnetic ones included. The values in HSE06-D3(BJ), rev-vdW-DF2, RPBE and ωB97M-V are such single points on r²SCAN+rVV10's structures, and not those methods' own minima or saddles. RPBE has no dispersion term, so can put a state that dispersion binds, as it does a large adsorbed molecule, far too high.", "search": "Paths were searched with the potential PET-MAD (PET-MAD-S 1.6, learned from r²SCAN without spin), with D3(BJ) added. From 24 choices of reacting atoms it relaxed 160 poses with the bonds half made, tried to climb from 25 of them to saddles, and drove the bonds from 20 other starts, and found 13 paths, repeats included. The choices were of these sorts: B goes to a bridging O of the same Ga atom; B goes to a bridging O that isn't bonded to that Ga atom. One of the lowest paths was then tried in DFT. A lower path, or another reaction altogether, may exist. Any barrier between the gas and the path's start wasn't searched for in DFT.", "zero_point_terms": "They are harmonic, from the vibrations of 9 atoms at and around the reacting bonds, with all the others held."}, "known_errors": ["This sort of step hasn't been checked against measurements on surfaces.", "A search with twice the effort and another seed led DFT to a highest saddle or a product over 0.1 eV lower in 8 of 28 repeated cases (by up to 1.19 eV), and to another sort of outcome in 3. On bare oxides alone, it found a lower one in 4 of 7. A finer k-mesh changed 14 cases' energies by 0.003 eV on average (0.4% of their mean size), and by at most 0.01.", "Molecules and crystals passed our check of the changes between like cases, against measured or tabulated enthalpies, which include the vibrations that these energies lack. r²SCAN+rVV10's mean errors, with their shares of the enthalpies' mean size, were 0.17 eV (5%) for 19 sublimations of halides, 0.10 eV (9%) for 13 gaseous dimers and adducts, 0.31 eV (33%) for 9 gas reactions that each exchange two to four F for Cl (half of it from InF₃ alone) and 0.33 eV (35%) for 4 reactions that form gaseous acetylacetonates. In the first two groups its values mostly lie above the enthalpies. On r²SCAN+rVV10's structures the four shares were 4, 8, 50 and 52% in HSE06-D3(BJ); 11, 10, 39 and 46% in rev-vdW-DF2; 43, 42, 41 and 53% in RPBE; 4, 5, 35 and 24% in ωB97M-V.", "Energies are electronic ones, extrapolated to no smearing, with no zero-point, thermal or entropy terms and no spin–orbit coupling. They hold for this slab and coverage, and the slab's size wasn't varied for this case.", "Products in which the halogen has also taken the site of one of the surface's O weren't sought, so the series leave out the few that turned up. "], "reacting_bonds": {"site_and_mechanism": "B goes to a bridging O of the same Ga atom", "bonds_to_form": ["Br122–Ga104", "B121–O111"], "bonds_to_break": ["B121–Br122"], "bonds_free_to_break_or_stay": ["O111–Ga104"]}, "outcome": "No barrier was found along this path. DFT followed it downhill to the reacted state. It starts 0.46 eV below the reactants apart, with the gas's nearest atom 3.4 Å from one of the surface's. The gas can also stay whole, as the adsorbed complex, and the barrier from that is unknown.", "values": [{"quantity": "barrier from the path's start to its end", "definition": "No saddle was found, in r²SCAN+rVV10. The other methods didn't test that.", "eV": {"r²SCAN+rVV10": 0.0}}, {"quantity": "adsorption energy", "definition": "The energy of the adsorbed complex less that of the reactants apart. It's negative where the gas binds. That state is a chemically bound adduct, with B121–O118 formed. Only places near the reacting sites were searched.", "eV": {"r²SCAN+rVV10": -2.82, "HSE06-D3(BJ)": -2.9, "rev-vdW-DF2": -2.42, "RPBE": -0.99, "ωB97M-V": -2.79}, "agreement": "The slab's 4 methods with dispersion agree on the sign, and span 0.48 eV, or 17% of r²SCAN+rVV10's value. RPBE, without dispersion, has the same sign as r²SCAN+rVV10.", "zero_point_term_to_add_eV": {"r²SCAN+rVV10": 0.04}}, {"quantity": "reaction energy", "definition": "The energy of the path's end less that of the reactants apart. It's negative where the step releases energy. The product is the minimum in which this path ends, and may not be the lowest.", "eV": {"r²SCAN+rVV10": -4.6, "HSE06-D3(BJ)": -4.78, "rev-vdW-DF2": -4.16, "RPBE": -2.86, "ωB97M-V": -4.72}, "agreement": "The slab's 4 methods with dispersion agree on the sign, and span 0.62 eV, or 13% of r²SCAN+rVV10's value. RPBE, without dispersion, has the same sign as r²SCAN+rVV10.", "zero_point_term_to_add_eV": {"r²SCAN+rVV10": 0.05}}, {"quantity": "reaction energy to the lowest product found", "definition": "The same equation's energy, to the lowest product of a separate search over sites and conformers, which a learned potential proposed and DFT relaxed. No path to that product was calculated. This case's series take this value. Its route or site: B goes to a bridging O of the same Ga atom. In it Ga104 is bonded to O116, O98, O111 and Br122; O111 is bonded to B121, Ga104 and Ga85; B121 is bonded to O111, O115, Br123 and Br124; Br122 is bonded to Ga104 and Ga102.", "eV": {"r²SCAN+rVV10": -4.67, "HSE06-D3(BJ)": -4.84, "rev-vdW-DF2": -4.2, "RPBE": -2.83, "ωB97M-V": -4.74}, "agreement": "The slab's 4 methods with dispersion agree on the sign, and span 0.64 eV, or 14% of r²SCAN+rVV10's value. RPBE, without dispersion, has the same sign as r²SCAN+rVV10."}], "states": {"about": "All of these are r²SCAN+rVV10's, unless a key names another method. An atom's number is its place in the cell, and a bonded neighbour is any atom within about 1.3 times the sum of the covalent radii, which at a saddle can be a mere contact. Energies count from the surface before the step, with any arriving gas far away. A slab's gap and edges are those of the whole thin slab at its k-points, surface states and underside included, so they aren't the material's own. Where a molecule has no bound empty level, its LUMO is a state of its box. The dipole is the whole cell's, and is positive where its positive end is on top.", "in_order": [{"state": "the surface before the step", "is": "a minimum", "lengths_Å": {"O111–Ga104": 1.73}, "bonded_neighbours_Å": {"Ga104": "O111 1.73, O116 1.79, O98 1.83", "O111": "Ga104 1.73, Ga85 1.85"}, "bader_charges_e": {"Ga104": 1.85, "O111": -1.24}, "gap_eV": {"r²SCAN+rVV10": 1.92, "HSE06-D3(BJ)": 3.11}, "band_edges_from_the_vacuum_eV": {"r²SCAN+rVV10": {"highest_filled": -6.41, "lowest_empty": -4.48}, "HSE06-D3(BJ)": {"highest_filled": -7.19, "lowest_empty": -4.08}}, "dipole_e_Å": 0.0}, {"state": "the arriving gas", "is": "a molecule of BBr₃", "lengths_Å": {"B121–Br122": 1.9}, "bonded_neighbours_Å": {"B121": "Br124 1.90, Br122 1.90, Br123 1.90", "Br122": "B121 1.90"}, "bader_charges_e": {"B121": 1.73, "Br122": -0.58}, "homo_lumo_gap_eV": {"r²SCAN+rVV10": 4.63, "HSE06-D3(BJ)": 5.41}}, {"state": "the adsorbed complex", "is": "a minimum off the path, the lowest that was found with the gas whole, which may lie at another site", "energy_eV": -2.82, "lengths_Å": {"B121–Br122": 2.05, "B121–O118": 1.38, "Br123–Ga108": 2.47}, "bonded_neighbours_Å": {"Ga108": "O90 1.87, O94 1.91, O116 1.91, O118 2.07, Br123 2.47", "O118": "B121 1.38, Ga84 1.87, Ga108 2.07", "B121": "O118 1.38, Br122 2.05, Br124 2.07, Br123 2.16", "Br122": "B121 2.05, Ga106 2.72", "Br123": "B121 2.16, Ga108 2.47"}, "bader_charges_e": {"Ga108": 1.9, "O118": -1.51, "B121": 1.79, "Br122": -0.49, "Br123": -0.44, "sum over the atoms from the gas": 0.37}, "gap_eV": {"r²SCAN+rVV10": 1.99, "HSE06-D3(BJ)": 3.17}, "dipole_e_Å": 0.07, "other_bonds_since_the_reactants": "Ga105–Br124, Ga106–Br122, Ga108–Br123 and O118–B121 formed"}, {"state": "the path's start", "is": "no minimum, but the point from which DFT's free relaxation began, as the potential's search placed it", "energy_eV": -0.46, "lengths_Å": {"Br122–Ga104": 3.85, "B121–O111": 3.4, "B121–Br122": 1.91, "O111–Ga104": 1.73}}, {"state": "the path's end", "is": "a minimum", "energy_eV": -4.6, "lengths_Å": {"Br122–Ga104": 2.28, "B121–O111": 1.41, "B121–Br122": 4.01, "O111–Ga104": 1.98}, "bonded_neighbours_Å": {"Ga104": "O116 1.84, O98 1.86, O111 1.98, Br122 2.28", "O111": "B121 1.41, Ga85 1.97, Ga104 1.98", "B121": "O111 1.41, O115 1.49, Br124 2.00, Br123 2.17", "Br122": "Ga104 2.28"}, "bader_charges_e": {"Ga104": 1.82, "O111": -1.5, "B121": 2.07, "Br122": -0.51, "sum over the atoms from the gas": 0.52}, "gap_eV": {"r²SCAN+rVV10": 1.95, "HSE06-D3(BJ)": 3.13}, "dipole_e_Å": -0.11, "other_bonds_since_the_reactants": "Ga101–Br123, Ga107–Br124 and O115–B121 formed"}]}, "structures": {"about": "Positions in Å of the reacting groups and the atoms that hold them, with the vacuum along +z. The minima and saddles are r²SCAN+rVV10's. The slab is periodic in its plane, so two bonded atoms may be printed a cell apart.", "the path's start": "Ga85 1.55 10.00 12.33; O98 4.44 11.79 12.24; Ga101 1.46 13.29 13.45; Ga104 4.28 10.45 13.49; Ga107 -0.05 7.73 13.40; O111 2.65 9.97 13.83; O115 0.03 9.57 13.78; O116 5.82 9.58 13.77; B121 2.68 9.78 17.22; Br122 4.08 11.08 17.28; Br123 0.93 10.29 17.74; Br124 3.05 8.00 16.68", "the path's end": "Ga85 1.58 10.00 12.04; O98 4.28 11.78 12.33; Ga101 1.34 13.07 13.64; Ga104 4.30 10.74 13.87; Ga107 0.03 7.60 13.45; O111 2.45 10.04 13.80; O115 0.11 9.57 13.86; O116 5.70 9.57 13.66; B121 1.34 9.84 14.64; Br122 4.65 11.75 15.89; Br123 0.79 11.69 15.64; Br124 1.51 8.32 15.93"}, "run_times": ["search for a molecule's low forms with the learned potential OrbMol-v2 (4 atoms): 11 s on 8 vCPUs (AMD EPYC).", "search for the step's paths with the learned potential PET-MAD and D3(BJ) (124 atoms): 2,995 s on 16 vCPUs (AMD EPYC).", "r²SCAN+rVV10 relaxation, with the learned potential PET-MAD choosing the steps, 5 runs (120 to 124 atoms): 41 to 101 s each on 16 vCPUs (AMD EPYC, Intel Xeon).", "r²SCAN+rVV10 single point, with a search for lower electronic states, 7 runs (120 to 124 atoms): 71 to 631 s each on 16 vCPUs (AMD EPYC, Intel Xeon).", "r²SCAN+rVV10 relaxation of a molecule in the DFT code, with the learned potential PET-MAD choosing the steps (4 atoms): 33 s on 8 vCPUs (AMD EPYC).", "r²SCAN+rVV10 single point of a molecule in the DFT code, with a search for lower electronic states (4 atoms): 36 s on 8 vCPUs (AMD EPYC).", "r²SCAN+rVV10 search for saddles and their ends in the DFT code, with the learned potential PET-MAD choosing the steps (124 atoms): 229 s on 16 vCPUs (AMD EPYC).", "search for the lowest product with the learned potential PET-MAD and D3(BJ) (124 atoms): 603 s on 16 vCPUs (AMD EPYC).", "rev-vdW-DF2 single point, with a search for lower electronic states, 2 runs (120 to 124 atoms): 48 to 169 s each on 16 vCPUs (AMD EPYC, Intel Xeon).", "RPBE single point, with a search for lower electronic states, 2 runs (120 to 124 atoms): 41 to 72 s each on 16 vCPUs (Intel Xeon).", "HSE06-D3(BJ) single point, with a search for lower electronic states (124 atoms): 549 s on 16 vCPUs (AMD EPYC 9755).", "ωB97M-V single point, with a search for lower electronic states, 2 runs (120 to 124 atoms): 949 to 2,184 s each on 16 vCPUs (Intel Xeon).", "rev-vdW-DF2 single point of a molecule in the DFT code, with a search for lower electronic states (4 atoms): 14 s on 8 vCPUs (AMD EPYC).", "RPBE single point of a molecule in the DFT code, with a search for lower electronic states (4 atoms): 9 s on 8 vCPUs (AMD EPYC).", "HSE06-D3(BJ) single point of a molecule in the DFT code, with a search for lower electronic states (4 atoms): 16 s on 8 vCPUs (AMD EPYC).", "ωB97M-V single point of a molecule in the DFT code, with a search for lower electronic states (4 atoms): 49 s on 8 vCPUs (AMD EPYC).", "HSE06-D3(BJ) single point, with a search for lower electronic states (120 atoms): 16 s on one H200.", "rev-vdW-DF2 single points on 2 structures in the DFT code, with a search for lower electronic states (124 atoms): 137 s on 16 vCPUs (Intel Xeon 6975P-C).", "RPBE single points on 2 structures in the DFT code, with a search for lower electronic states (124 atoms): 107 s on 16 vCPUs (AMD EPYC).", "HSE06-D3(BJ) single points on 2 structures in the DFT code, with a search for lower electronic states (124 atoms): 541 s on 16 vCPUs (AMD EPYC).", "ωB97M-V single points on 2 structures in the DFT code, with a search for lower electronic states (124 atoms): 1,820 s on 16 vCPUs (Intel Xeon).", "r²SCAN+rVV10 force constants by finite differences in the DFT code, 3 runs (120 to 124 atoms): 250 to 1,210 s each on 16 vCPUs (AMD EPYC, Intel Xeon).", "r²SCAN+rVV10 force constants by finite differences in the DFT code (4 atoms): 62 s on 8 vCPUs (AMD EPYC)."]}